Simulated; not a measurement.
{"formula": "Zr3WMn8", "space_group": "P1", "property": "Bader charges", "method": {"name": "r²SCAN, with Bader's analysis of the density", "program": "our DFT code", "known_error": "In our tests on over 100 crystals, our DFT code's and VASP's mean charges of an element differed by 0.01 e in the median, and by about 0.3 e at most, in perchlorates, where our DFT code's match a calculation with all the electrons."}, "notes": ["Sites are numbered by element in the order of the structure's list, and are given only where an element's atoms differ by 0.05 e or more.", "A Bader charge is not an oxidation state: in a salt it's usually smaller, and in an alloy it also counts how the atoms share the space.", "Our own script averages the atoms' charges, and gives any maximum of the density on a bond between two like atoms of a non-metal or metalloid to those atoms.", "Electrons between the atoms, as in an electride, count as an atom's unless the density has a maximum there.", "The values leave out spin–orbit coupling.", "The remaining notes are on the crystal's structure and ground state.", "r²SCAN can give a metal moments that are too large, or that the real one lacks, and can choose the wrong order.", "r²SCAN's large moments on Mn made several metals' volumes over 5% too large in our tests."], "caution": "The crystal's structure or ground state is in some doubt; see the notes after the results.", "structure": {"cell": {"a": 5.113, "b": 5.118, "c": 8.282, "alpha": 89.81, "beta": 89.96, "gamma": 60.42}, "sites": [["Zr", "1a", 0, 0, 0], ["Zr", "1a", 0.0021, 0.9975, 0.6227], ["Zr", "1a", 0.6669, 0.6649, 0.1427], ["W", "1a", 0.6601, 0.6636, 0.5024], ["Mn", "1a", 0.0093, 0.5131, 0.8106], ["Mn", "1a", 0.1859, 0.6599, 0.3195], ["Mn", "1a", 0.1883, 0.1537, 0.3212], ["Mn", "1a", 0.3311, 0.3362, 0.5642], ["Mn", "1a", 0.3337, 0.3351, 0.0621], ["Mn", "1a", 0.5156, 0.0087, 0.81], ["Mn", "1a", 0.5275, 0.5249, 0.8074], ["Mn", "1a", 0.703, 0.1468, 0.3189]], "relaxed_in": "r²SCAN", "starting_structure": "a calculated one, made by putting other elements into a structure from the Materials Project or the Crystallography Open Database and relaxing it with the learned potential PET-OMat"}, "values": {"mean_charges_e": {"Zr": 1.28, "W": -0.61, "Mn": -0.4}, "charges_of_unlike_sites_e": {"Zr1": 1.21, "Zr2": 1.37, "Zr3": 1.27, "Mn1": -0.48, "Mn2": -0.36, "Mn3": -0.35, "Mn4": -0.18, "Mn5": -0.57, "Mn6": -0.47, "Mn7": -0.44, "Mn8": -0.38}, "mean_basin_volumes_Å3": {"Zr": 15.0, "W": 21.9, "Mn": 15.2}}, "ground_state": {"method": "r²SCAN", "program": "our DFT code", "energy_above_hull_meV_per_atom": 79, "magnetic_order": "ferrimagnetic", "kind_of_order_is_decided_in_this_method": false}, "notes_on_the_results": {"notes": ["The remaining notes are on the crystal's structure and ground state.", "The crystal's relaxation began in space group P3m1 with 12 atoms in the primitive cell, and didn't keep that symmetry.", "The magnetic order is undecided, since the runs disagree on how the lowest states rank.", "A non-collinear magnetic order, of which none was calculated, is likely to be lower.", "Against the structure on which the magnetic orders were first compared, the lowest one's relaxation strains the crystal by up to 1.4% and shifts atoms by up to 0.18 Å."]}, "run_times": {"this_property": ["Our DFT code, r²SCAN single point with Bader charges (12 atoms, 480 k-points, spin-polarised): 3.5 min on 16 vCPUs (AMD EPYC)."]}}